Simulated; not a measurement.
{"formula": "Zr2Ni2GaBi", "space_group": "I-42d", "property": "surface energy and band edges", "of": {"face": "(1 0 1)", "termination": "half a plane of Ni, with ZrBi at 0.70 Å, Ni at 1.41 Å and ZrGa at 2.06 Å beneath it as cut"}, "method": {"name": "r²SCAN on a slab, with HSE06 for the band edges that are marked so", "program": "dft", "known_error": "In our tests on ten faces, ionisation energies were on average 0.4 eV off in HSE06 and 0.8 in r²SCAN, and up to 1.1 and 1.7 too low (MgO), and seven faces' affinities 0.3 and 0.4 eV off on average, and up to 0.9 and 1.2; the surface energy is untested."}, "notes": ["The slab has no spin, so any moment that Ni would take up at the face is left out.", "The band edges are the crystal's own, and leave out the face's states in the gap.", "The cut leaves half of one plane on each side, and a face that ends in a whole plane can have very different values.", "The cut breaks 9.7 Zr–Bi (3.04 to 3.13 Å), 9.7 Zr–Ni (2.53 to 2.72 Å), 7.3 Ni–Bi (2.66 Å), 4.9 Zr–Ga (3.04 Å) and 2.4 Ni–Ga (2.59 Å) bonds per nm², for the two new faces together.", "The slab is bare and stoichiometric. A learned potential (PET-OMat) chose its cut and starting positions, from which r²SCAN relaxed it, with its middle held. A reconstruction may have been missed.", "The remaining notes are on the crystal's structure and ground state.", "In an intermetallic compound, boride, carbide or silicide of a transition metal, the gap in r²SCAN can be too wide as well as too narrow."], "values": {"surface_energy_J_per_m2": 1.72, "ionisation_energy_eV": 4.3, "electron_affinity_eV": 3.67, "ionisation_energy_hse06_eV": 4.29, "electron_affinity_hse06_eV": 3.7, "gap_at_face_eV": 0.32, "filled_surface_states_above_valence_top_eV": 0.3, "tensile_surface_stress_averaged_over_directions_N_per_m": 1.8, "outer_atoms_move_out_from_slab_middle_A": {"Ni": -0.28}}, "structure": {"cell": {"a": 6.074, "c": 12.105}, "sites": [["Zr", "8c", 0, 0, 0.2413], ["Ni", "8d", 0.2399, 0.25, 0.125], ["Ga", "4a", 0, 0, 0], ["Bi", "4b", 0, 0, 0.5]], "relaxed_in": "r²SCAN", "starting_structure": "a calculated one from the Open Quantum Materials Database", "slab": {"atoms": 72, "thickness_A": 16.3, "surface_cell": {"a": 6.07, "b": 13.54, "gamma": 90.0}}}, "ground_state": {"method": "r²SCAN", "program": "dft", "energy_above_hull_meV_per_atom": 0, "magnetic_order": "none"}, "notes_on_the_results": {"notes": ["The values leave out spin–orbit coupling, which takes the crystal's gap from 0.63 to 0.62 eV, and can move both band edges.", "Another cut of this face gives 1.71 J/m², as the mean of its two sides."]}, "run_times": {"this_property": ["The learned potential PET-OMat, first guess at the structure, which DFT may not use (12 atoms): 7 s on 4 vCPUs (Intel Xeon).", "The learned potential PET-OMat, screening and relaxations of candidate slabs, 3 runs (at most 128 atoms): from 45 s (1 face) to 3.1 min (13 faces) on 16 vCPUs, summing to 4.7 min.", "r²SCAN single point, 21 runs: from 32 s (24 atoms, 20 k-points, cell with vacuum) to 7.5 min (60 atoms, 56 k-points, cell with vacuum) on 16 vCPUs (Intel Xeon), summing to 41 min.", "r²SCAN single point, 7 runs: from 48 s (12 atoms, 150 k-points) to 2.4 min (24 atoms, 105 k-points) on 4 vCPUs (Intel Xeon), summing to 9.7 min.", "r²SCAN relaxation in a fixed cell, 13 runs (cell with vacuum): from 38 s (24 atoms, 16 k-points, 4 steps) to 3.6 min (60 atoms, 25 k-points, 4 steps) on 16 vCPUs (Intel Xeon), summing to 20 min.", "HSE06 single point with band energies (12 atoms, 75 k-points, bands at 3 k-points): 63 s on 16 vCPUs (Intel Xeon).", "r²SCAN single point with band energies (12 atoms, 75 k-points, bands at 1 k-point): 18 s on 4 vCPUs (Intel Xeon).", "r²SCAN single point with band energies, 2 runs (cell with vacuum): 1.7 min (36 atoms, 20 k-points, bands at 20 k-points) and 3.9 min (72 atoms, 15 k-points, bands at 14 k-points) on 16 vCPUs (Intel Xeon).", "HSE06 single point, 5 runs (cell with vacuum): from 1.8 min (24 atoms, 9 k-points) to 7.8 min (48 atoms, 6 k-points) on 16 vCPUs (Intel Xeon), summing to 23 min.", "Together these used 26 vCPU-hours.", "These runs were for 5 cuts of its faces together."]}}